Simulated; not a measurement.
{"material": "amorphous SiO₂/largely crystalline HfO₂ with an oxide layer of 75% Y and 25% Ti", "family": "dipole layers between amorphous silica and largely crystalline hafnia", "design": {"dopant": "Ti", "codopant": "Y", "share": 75}, "added_cations_1e14_per_cm2": {"Ti": 1.81, "Y": 5.44}, "method": "Learned potentials made this structure. NEP89 quenched the two films, and PET-MAD relaxed them, and then, with every mass set to 25 u, melted the middle of the stack at 5000 K, held it at 3200 K for 4.5 ps, cooled it to 1400 K in 9 ps and then to 100 K, and relaxed it. r²SCAN at 500 eV (PAW, Γ point, dipole correction) then relaxed it for up to 12 steps, towards 0.12 eV/Å. Atoms tagged 0 stayed where the potentials put them, and those tagged 2 moved as one body. The undoped stacks' and crystalline oxides' values were calculated beforehand in the DFT code, with the same PAW files. A threshold shift is the vacuum step of a blank, which is the same stack with a layer of HfO₂, less this stack's.", "check_against_measurements": "This method missed its check: for six elements, differences between mean shifts were 0.32 V off, where 0.25 was allowed and predicting no change gives 0.44. That supports a large change's direction, and not its size. The other quantities are unchecked. Measured with Ti alone, in other stacks: about +0.25 V for 1 nm of its oxide (Maeng et al., Applied Physics Letters 96, 082905, 2010). Measured with Y alone, in other stacks: −0.14 V for 0.1 nm of its oxide, and −0.22 V for 0.7 nm (Zheng et al., IEEE Transactions on Electron Devices, 2022).", "limits": "There is no silicon channel, gate metal or fixed charge, and the layer was put at the interface by hand. The potentials have no explicit long-range electrostatics. PET-MAD's energies favour large dipoles more than r²SCAN's do, so it probably exaggerates differences between layers. The slab's free faces can set its gap. The melt's height is fixed by an assumed volume for each oxide, which the added thickness mostly repeats.", "note": "This is one small glass. Its step scatters from glass to glass by 0.6 to 1.2 V, depending on the layer, so only the mean of many is a prediction. A state's shares are as the DFT code divides it among the atoms, and another division would give other shares.", "zero_of_the_shifts": "The blank only adds HfO₂ to HfO₂, which should shift nothing, yet its vacuum step lies 0.26 ± 0.05 V from that of the stack with no layer, for an unknown cause. So the zero of these shifts is unsure by about that much, and those from the blank were mostly more negative than the measured ones. This layer's mean shift is negative from the blank and positive from the stack with no layer, so the calculation doesn't show which way it moves a threshold.", "threshold_shift_of_all_cells_V": {"mean": -0.217, "standard_error": 0.07, "cells": 128, "mean_from_the_stack_with_no_layer": 0.047}, "r2SCAN": {"vacuum_step_hafnia_less_silica_eV": -1.229, "slab_gap_eV": 3.392, "highest_filled_state_shares": {"Si": 0.0, "O": 0.95, "Hf": 0.02, "Ti": 0.01, "Y": 0.02}, "lowest_empty_state_shares": {"Si": 0.02, "O": 0.21, "Hf": 0.0, "Ti": 0.76, "Y": 0.01}, "threshold_shift_V": -1.076, "largest_force_left_eV_per_angstrom": 0.044, "dopants": {"Ti": {"effective_coordination_number": 4.34, "oxygen_bond_angstrom": 1.869, "share_of_its_oxygens_on_Si": 0.5, "share_of_its_oxygens_on_Hf": 0.3}, "Y": {"effective_coordination_number": 5.68, "oxygen_bond_angstrom": 2.283, "share_of_its_oxygens_on_Si": 0.41, "share_of_its_oxygens_on_Hf": 0.55}}, "Si_O_Si_bridges": 42, "oxygens_on_one_Si": 12, "O_O_bonds": 0}, "structure_from_the_learned_potentials": {"cell_angstrom": [10.5, 10.5, 29.0], "elements": "Si O Si Si Si O O Si O O Si O O O O O Si O Si O O O O Si O Si Si O O O O Si O O O Si Si Si O O O Si Si Si Si O Si O O O O O O Si O O Si O O O O O O O O O Si O O Si O O Hf Hf O O O O Hf O Hf O O O O O O O Hf O O O O Hf Hf O O O Hf Hf O O Hf Hf O O O Hf O O O O O O O Hf Hf O Hf O O O O O O O O Hf O Hf O Hf Hf O O Hf O Hf O Hf O Hf Hf O O O O Ti O Y O Y Y O Y O O Y Y Ti O O O O O", "tags": "000101000001100001110101011000110100001110110110101011000011010011101011212221211122111211212222122122212211221122212211112211121211211221221111111111111111111111111", "positions_angstrom": [[4.517, 4.554, 6.266], [3.075, 4.313, 6.959], [4.161, 9.939, 6.283], [7.789, 9.024, 12.795], [8.043, 7.101, 6.348], [4.21, 0.732, 10.336], [4.951, 3.144, 5.609], [3.866, 0.668, 8.763], [1.1, 3.578, 8.626], [8.564, 9.489, 8.714], [5.426, 1.963, 6.626], [10.091, 0.048, 10.958], [8.21, 5.247, 12.209], [9.339, 2.092, 8.354], [1.422, 2.11, 6.518], [8.844, 5.83, 5.752], [1.598, 0.598, 7.099], [4.711, 8.04, 11.49], [3.563, 1.524, 11.614], [8.17, 8.794, 11.231], [9.036, 8.365, 6.41], [3.463, 3.127, 11.355], [6.899, 2.22, 7.192], [1.188, 5.938, 13.39], [2.257, 0.732, 8.577], [4.126, 6.836, 10.606], [9.336, 9.287, 10.185], [7.51, 6.721, 7.846], [4.508, 1.939, 7.98], [8.569, 0.456, 6.457], [3.738, 5.659, 11.626], [1.294, 7.816, 10.957], [5.689, 4.797, 7.372], [4.474, 4.105, 13.679], [2.621, 10.382, 6.063], [6.006, 6.187, 8.145], [9.541, 4.578, 6.467], [8.461, 1.982, 6.972], [2.636, 7.397, 10.11], [5.319, 6.26, 9.639], [0.015, 8.155, 9.996], [9.264, 9.726, 7.247], [3.48, 4.319, 12.427], [2.74, 8.185, 14.989], [1.624, 3.633, 7.073], [1.994, 1.108, 11.737], [0.807, 0.076, 12.113], [5.227, 0.574, 5.811], [8.502, 7.879, 13.758], [0.638, 4.596, 6.208], [7.123, 2.937, 11.275], [5.017, 7.252, 7.424], [1.454, 9.079, 11.974], [4.953, 8.21, 13.088], [9.304, 4.631, 8.101], [4.519, 5.859, 5.274], [5.155, 7.275, 5.797], [0.322, 10.137, 7.291], [0.863, 6.614, 11.97], [6.205, 9.281, 13.045], [6.736, 7.377, 5.413], [1.454, 9.089, 15.352], [4.384, 8.617, 5.376], [4.37, 9.854, 7.922], [1.915, 4.488, 13.057], [9.666, 3.654, 10.551], [8.466, 3.692, 11.69], [8.979, 3.137, 5.951], [8.33, 10.421, 13.384], [10.008, 3.449, 8.986], [0.443, 2.812, 16.175], [8.959, 2.888, 13.035], [3.896, 2.717, 22.205], [2.093, 6.118, 19.609], [9.139, 1.306, 21.72], [3.898, 1.344, 23.68], [2.149, 3.835, 21.903], [2.276, 2.137, 18.028], [0.397, 2.72, 22.201], [7.364, 2.349, 20.105], [5.648, 0.93, 19.648], [5.815, 2.05, 17.91], [5.645, 1.306, 21.719], [3.894, 6.604, 23.651], [3.905, 5.087, 19.776], [7.524, 9.8, 16.312], [4.115, 0.753, 15.848], [2.151, 9.091, 21.891], [5.667, 6.201, 19.572], [6.26, 2.02, 14.923], [7.397, 4.165, 23.724], [7.432, 5.207, 19.79], [3.893, 4.162, 23.726], [0.4, 7.974, 22.172], [5.645, 5.313, 23.289], [9.145, 3.832, 21.909], [7.388, 5.351, 15.106], [3.902, 9.4, 23.71], [9.149, 0.05, 23.297], [0.503, 8.896, 18.327], [5.644, 3.832, 21.913], [0.399, 4.165, 23.718], [7.399, 7.971, 22.176], [6.011, 0.706, 16.396], [0.396, 6.604, 23.643], [5.642, 6.56, 21.697], [2.023, 7.52, 18.172], [9.196, 6.294, 19.526], [5.654, 9.089, 21.894], [2.149, 6.564, 21.693], [2.306, 10.019, 17.998], [0.444, 2.433, 19.99], [7.394, 1.346, 23.681], [0.401, 9.402, 23.71], [0.398, 1.346, 23.671], [9.19, 1.141, 19.658], [3.901, 7.972, 22.173], [7.394, 6.605, 23.652], [0.337, 3.586, 18.124], [2.126, 4.711, 18.018], [9.146, 2.279, 18.085], [0.364, 10.378, 19.703], [9.141, 6.561, 21.694], [7.403, 9.401, 23.715], [5.555, 4.861, 17.866], [4.109, 3.612, 16.154], [0.316, 7.682, 20.056], [2.148, 5.313, 23.282], [9.298, 4.933, 17.912], [7.394, 2.718, 22.206], [7.583, 10.389, 19.36], [7.312, 8.769, 18.168], [9.146, 5.312, 23.284], [2.175, 6.745, 14.368], [7.371, 7.721, 19.999], [5.652, 0.05, 23.298], [2.152, 1.308, 21.718], [3.84, 3.652, 18.24], [9.149, 9.09, 21.892], [2.152, 0.05, 23.295], [4.01, 2.381, 19.961], [2.24, 0.933, 19.635], [3.859, 8.655, 18.232], [5.485, 9.973, 18.01], [3.655, 8.869, 13.806], [0.335, 0.51, 13.621], [10.316, 10.284, 16.975], [4.169, 2.398, 14.724], [5.418, 6.904, 13.866], [9.596, 9.636, 15.096], [4.586, 1.373, 12.865], [1.806, 0.839, 16.213], [6.877, 1.558, 12.896], [2.444, 2.133, 14.426], [7.464, 3.699, 18.246], [3.958, 7.62, 19.966], [0.364, 5.121, 19.823], [0.408, 2.95, 14.072], [5.178, 5.593, 15.537], [8.447, 5.94, 13.86], [3.757, 7.843, 16.222], [10.308, 5.441, 14.129], [5.742, 7.47, 17.959], [3.926, 10.316, 19.886], [9.172, 7.86, 17.993]]}, "structure_after_r2SCAN": {"cell_angstrom": [10.5, 10.5, 29.0], "elements": "Si O Si Si Si O O Si O O Si O O O O O Si O Si O O O O Si O Si Si O O O O Si O O O Si Si Si O O O Si Si Si Si O Si O O O O O O Si O O Si O O O O O O O O O Si O O Si O O Hf Hf O O O O Hf O Hf O O O O O O O Hf O O O O Hf Hf O O O Hf Hf O O Hf Hf O O O Hf O O O O O O O Hf Hf O Hf O O O O O O O O Hf O Hf O Hf Hf O O Hf O Hf O Hf O Hf Hf O O O O Ti O Y O Y Y O Y O O Y Y Ti O O O O O", "tags": "000101000001100001110101011000110100001110110110101011000011010011101011212221211122111211212222122122212211221122212211112211121211211221221111111111111111111111111", "positions_angstrom": [[4.517, 4.554, 6.266], [3.075, 4.313, 6.959], [4.161, 9.939, 6.283], [7.903, 8.736, 12.712], [8.043, 7.101, 6.348], [4.285, 0.546, 10.29], [4.951, 3.144, 5.609], [3.866, 0.668, 8.763], [1.1, 3.578, 8.626], [8.564, 9.489, 8.714], [5.426, 1.963, 6.626], [10.173, -0.15, 10.92], [8.109, 4.943, 12.152], [9.339, 2.092, 8.354], [1.422, 2.11, 6.518], [8.844, 5.83, 5.752], [1.598, 0.598, 7.099], [4.732, 7.9, 11.413], [3.638, 1.332, 11.548], [8.239, 8.561, 11.132], [9.036, 8.365, 6.41], [3.568, 2.916, 11.213], [6.899, 2.22, 7.192], [1.221, 5.627, 13.148], [2.257, 0.732, 8.577], [4.145, 6.692, 10.545], [9.388, 9.131, 10.115], [7.51, 6.721, 7.846], [4.508, 1.939, 7.98], [8.569, 0.456, 6.457], [3.765, 5.494, 11.54], [1.323, 7.596, 10.796], [5.689, 4.797, 7.372], [4.563, 3.878, 13.518], [2.621, 10.382, 6.063], [6.006, 6.187, 8.145], [9.541, 4.578, 6.467], [8.461, 1.982, 6.972], [2.679, 7.206, 9.97], [5.375, 6.157, 9.629], [0.058, 8.006, 9.842], [9.264, 9.726, 7.247], [3.564, 4.11, 12.286], [2.856, 7.747, 14.82], [1.624, 3.633, 7.073], [2.067, 0.904, 11.665], [0.921, -0.183, 12.027], [5.227, 0.574, 5.811], [8.601, 7.559, 13.62], [0.638, 4.596, 6.208], [7.232, 2.609, 11.088], [5.017, 7.252, 7.424], [1.549, 8.828, 11.838], [5.074, 7.967, 12.994], [9.304, 4.631, 8.101], [4.519, 5.859, 5.274], [5.155, 7.275, 5.797], [0.322, 10.137, 7.291], [0.866, 6.37, 11.766], [6.32, 9.061, 12.974], [6.736, 7.377, 5.413], [1.562, 8.594, 15.292], [4.384, 8.617, 5.376], [4.37, 9.854, 7.922], [1.963, 4.193, 12.822], [9.736, 3.586, 10.555], [8.488, 3.432, 11.616], [8.979, 3.137, 5.951], [8.511, 10.11, 13.272], [10.008, 3.449, 8.986], [0.65, 2.382, 15.901], [9.014, 2.581, 12.913], [4.204, 2.121, 21.857], [2.359, 5.591, 19.281], [9.448, 0.71, 21.372], [4.206, 0.749, 23.331], [2.457, 3.239, 21.555], [2.518, 1.661, 17.714], [0.706, 2.125, 21.852], [7.655, 1.775, 19.749], [5.961, 0.393, 19.308], [6.092, 1.535, 17.578], [5.953, 0.711, 21.371], [4.202, 6.009, 23.302], [4.175, 4.552, 19.494], [7.745, 9.335, 16.006], [4.29, 0.39, 15.57], [2.46, 8.496, 21.543], [5.958, 5.66, 19.237], [6.463, 1.65, 14.695], [7.705, 3.57, 23.376], [7.731, 4.658, 19.446], [4.201, 3.567, 23.377], [0.708, 7.379, 21.823], [5.953, 4.717, 22.941], [9.453, 3.236, 21.56], [7.521, 5.033, 15.055], [4.211, 8.805, 23.361], [9.458, -0.545, 22.949], [0.79, 8.392, 17.993], [5.953, 3.237, 21.565], [0.707, 3.569, 23.37], [7.708, 7.376, 21.827], [6.192, 0.228, 16.056], [0.704, 6.009, 23.295], [5.95, 5.964, 21.349], [2.328, 7.033, 17.891], [9.47, 5.765, 19.16], [5.962, 8.494, 21.546], [2.457, 5.969, 21.345], [2.576, 9.536, 17.652], [0.746, 1.862, 19.664], [7.702, 0.751, 23.333], [0.709, 8.807, 23.361], [0.707, 0.75, 23.322], [9.498, 0.571, 19.287], [4.209, 7.377, 21.825], [7.702, 6.009, 23.304], [0.616, 3.093, 17.86], [2.406, 4.225, 17.71], [9.438, 1.808, 17.793], [0.681, 9.803, 19.432], [9.449, 5.966, 21.346], [7.712, 8.806, 23.366], [5.825, 4.341, 17.612], [4.348, 3.262, 15.931], [0.594, 7.121, 19.69], [2.456, 4.717, 22.934], [9.583, 4.454, 17.562], [7.702, 2.123, 21.858], [7.873, 9.829, 19.021], [7.573, 8.239, 17.817], [9.454, 4.717, 22.936], [2.266, 6.393, 14.096], [7.656, 7.162, 19.622], [5.96, -0.545, 22.95], [2.461, 0.713, 21.37], [4.105, 3.146, 17.98], [9.457, 8.494, 21.544], [2.46, -0.545, 22.947], [4.305, 1.812, 19.63], [2.518, 0.396, 19.294], [4.128, 8.172, 17.976], [5.758, 9.458, 17.665], [3.753, 8.575, 13.724], [0.529, 0.172, 13.577], [10.486, 9.933, 16.849], [4.358, 2.089, 14.519], [5.619, 6.648, 13.688], [9.755, 9.252, 14.978], [4.72, 1.131, 12.725], [2.002, 0.433, 15.893], [7.021, 1.188, 12.668], [2.627, 1.87, 14.21], [7.747, 3.187, 17.876], [4.279, 7.076, 19.649], [0.631, 4.568, 19.502], [0.54, 2.613, 13.849], [5.328, 5.326, 15.412], [8.498, 5.637, 13.756], [3.943, 7.308, 15.952], [10.362, 5.14, 13.909], [5.992, 6.935, 17.578], [4.212, 9.757, 19.542], [9.451, 7.382, 17.603]]}, "run_times": ["melt and quench of 2 cells with the learned potential PET-MAD, 64 runs (165 atoms): 2,120 to 9,281 s each on 4 vCPUs (AMD EPYC, Intel Xeon).", "r²SCAN relaxation, 128 runs (165 atoms): 113 to 1,138 s each on 16 vCPUs (AMD EPYC, Intel Xeon).", "HSE06 single point, 4 runs (165 atoms): 720 to 931 s each on 16 vCPUs (Intel Xeon)."]}